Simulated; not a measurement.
{"formula": "RbAlMo2O8", "space_group": "P-3m1", "property": "spin–orbit splittings at the band edges", "method": {"name": "r²SCAN with spin–orbit coupling", "program": "dft", "known_error": "In our tests on 11 semiconductors with no atom heavier than tellurium, r²SCAN's split-off energies were typically 5% under the measured ones (in Carrier and Wei, arXiv:cond-mat/0403409), while its gaps are usually too narrow, and its spin splittings have had only one test against measurement (Sakano et al., arXiv:1205.3005)."}, "notes": ["The bands, and so the gap, were made self-consistent with spin–orbit coupling, with no atom moved.", "The crystal has an inversion, which with time reversal keeps every level twofold, so no band's spins are split.", "The remaining notes are on the crystal's structure and ground state.", "In a wide-gap oxide of Ti, V, Nb, Ta, Mo or W, the gap in r²SCAN is typically 0 to 15% below the measured edge of absorption, by our tests."], "values": {"r²SCAN_gap_without_the_coupling_eV": 4.36, "r²SCAN_gap_with_the_coupling_eV": 4.36, "valence_top_at": "Γ", "conduction_bottom_at": "Γ", "valence_spin_splitting_meV": 0, "valence_spin_splitting_coefficient_α_eV_Å": 0, "conduction_spin_splitting_meV": 0, "conduction_spin_splitting_coefficient_α_eV_Å": 0}, "structure": {"cell": {"a": 5.567, "c": 7.469}, "sites": [["Rb", "1a", 0, 0, 0], ["Al", "1b", 0, 0, 0.5], ["Mo", "2d", "1/3", "2/3", 0.2776], ["O", "2d", "1/3", "2/3", 0.047], ["O", "6i", 0.1581, 0.8419, 0.3511]], "relaxed_in": "r²SCAN", "starting_structure": "a calculated one from the Materials Project"}, "ground_state": {"method": "r²SCAN", "program": "dft", "energy_above_hull_meV_per_atom": 0, "magnetic_order": "none"}, "notes_on_the_results": {"notes": ["Without the coupling, neither edge is a threefold level that lies clear of the other bands, so no split-off energy is given."]}, "run_times": {"this_property": ["r²SCAN+SOC single point with band energies (12 atoms, 48 k-points, with a search for the band edges over many further k-points): 6 s on 16 vCPUs (AMD EPYC)."]}}